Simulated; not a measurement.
{"formula": "LaAl2B28", "space_group": "P1", "property": "spin–orbit splittings at the band edges", "method": {"name": "r²SCAN with spin–orbit coupling", "program": "dft", "known_error": "In our tests on 11 semiconductors with no atom heavier than tellurium, r²SCAN's split-off energies were typically 5% under the measured ones (in Carrier and Wei, arXiv:cond-mat/0403409), while its gaps are usually too narrow, and its spin splittings have had only one test against measurement (Sakano et al., arXiv:1205.3005)."}, "notes": ["The bands, and so the gap, were made self-consistent with spin–orbit coupling, with no atom moved.", "But for a few atoms, the crystal's cell is nearly 2 copies of a smaller one. The smaller cell's bands and phonon branches are folded into this one's zone, so a gap may be direct, or a state or mode lie at Γ, only by that folding.", "Coordinates of k are in the reciprocal axes of the conventional cell."], "caution": "Some of these results are doubtful; see the notes after them.", "values": {"r²SCAN_gap_without_the_coupling_eV": 0.1, "r²SCAN_gap_with_the_coupling_eV": 0.1, "valence_top_at": "zone-boundary point k = (0, 0, 0.5)", "conduction_bottom_at": "near k = (0.03, 0.45, −0.29)", "valence_spin_splitting_meV": 0, "valence_spin_splitting_coefficient_α_eV_Å": 0.09, "conduction_spin_splitting_meV": 7}, "structure": {"cell": {"a": 7.291, "b": 7.322, "c": 10.969, "alpha": 103.92, "beta": 100.26, "gamma": 111.17}, "sites": [["La", "1a", -0.0025, -0.0004, 0.0008], ["La", "1a", 0.2043, 0.4865, 0.2861], ["Al", "1a", 0.5685, 0.1927, 0.6247], ["Al", "1a", 0.5971, 0.4845, 0.8839], ["Al", "1a", 0.6184, 0.7698, 0.1554], ["Al", "1a", 0.9511, 0.463, 0.5143], ["B", "1a", 0.2031, 0.6028, 0.7785], ["B", "1a", 0.204, 0.2565, 0.4447], ["B", "1a", 0.2017, 0.0981, 0.2818], ["B", "1a", 0.2059, 0.7592, 0.9397], ["B", "1a", 0.2205, 0.1165, 0.5551], ["B", "1a", 0.2212, 0.3683, 0.8017], ["B", "1a", 0.2252, 0.6197, 0.0566], ["B", "1a", 0.2269, 0.8727, 0.3055], ["B", "1a", 0.2315, 0.3752, 0.9713], ["B", "1a", 0.2362, 0.8744, 0.4721], ["B", "1a", 0.351, 0.6105, 0.9334], ["B", "1a", 0.3566, 0.1131, 0.4313], ["B", "1a", 0.3704, 0.2845, 0.7143], ["B", "1a", 0.3772, 0.6862, 0.6901], ["B", "1a", 0.3856, 0.526, 0.5354], ["B", "1a", 0.3817, 0.0257, 0.0301], ["B", "1a", 0.3808, 0.1873, 0.1919], ["B", "1a", 0.3803, 0.799, 0.2184], ["B", "1a", 0.4017, 0.2889, 0.0564], ["B", "1a", 0.4059, 0.7898, 0.5568], ["B", "1a", 0.5214, 0.5278, 0.6842], ["B", "1a", 0.517, 0.0285, 0.1866], ["B", "1a", 0.5608, 0.1953, 0.9718], ["B", "1a", 0.5629, 0.9462, 0.725], ["B", "1a", 0.5646, 0.4494, 0.227], ["B", "1a", 0.5743, 0.7014, 0.4787], ["B", "1a", 0.5708, 0.1852, 0.814], ["B", "1a", 0.5826, 0.6985, 0.3202], ["B", "1a", 0.6108, 0.7837, 0.9632], ["B", "1a", 0.6294, 0.7778, 0.8023], ["B", "1a", 0.625, 0.286, 0.4648], ["B", "1a", 0.6292, 0.0297, 0.0546], ["B", "1a", 0.6433, 0.5326, 0.5578], ["B", "1a", 0.6305, 0.2779, 0.3068], ["B", "1a", 0.6741, 0.4461, 0.0949], ["B", "1a", 0.6865, 0.9506, 0.5956], ["B", "1a", 0.7911, 0.1854, 0.224], ["B", "1a", 0.8026, 0.6939, 0.7257], ["B", "1a", 0.821, 0.6779, 0.0676], ["B", "1a", 0.8133, 0.452, 0.2508], ["B", "1a", 0.8149, 0.2903, 0.0888], ["B", "1a", 0.8216, 0.9531, 0.7468], ["B", "1a", 0.8221, 0.1867, 0.5631], ["B", "1a", 0.8287, 0.7932, 0.5913], ["B", "1a", 0.8429, 0.3659, 0.8445], ["B", "1a", 0.8444, 0.8651, 0.3507], ["B", "1a", 0.9625, 0.1003, 0.3093], ["B", "1a", 0.9687, 0.6086, 0.8088], ["B", "1a", 0.9731, 0.106, 0.4777], ["B", "1a", 0.9757, 0.6048, 0.9753], ["B", "1a", 0.9748, 0.3633, 0.7234], ["B", "1a", 0.9765, 0.8585, 0.2279], ["B", "1a", 0.9944, 0.2211, 0.8357], ["B", "1a", 0.9948, 0.3805, 0.9985], ["B", "1a", 0.9934, 0.7207, 0.3408], ["B", "1a", 0.9985, 0.8759, 0.5016]], "relaxed_in": "r²SCAN", "starting_structure": "a guess, made by putting other elements into another crystal's structure, and relaxing or resizing it with learned potentials"}, "ground_state": {"method": "r²SCAN", "program": "dft", "energy_above_hull_meV_per_atom": 15, "magnetic_order": "none"}, "notes_on_the_results": {"notes": ["r²SCAN's gap with the coupling, 0.10 eV, is well under HSE06's with spin–orbit coupling, 0.27, which can make the spin splittings many times too large.", "Without the coupling, neither edge is a threefold level that lies clear of the other bands, so no split-off energy is given.", "Spins at the valence edge: the band's two branches lie within 1 meV of each other. Near the zone-boundary point k = (0, 0, 0.5) they part by 2αk, with a linear coefficient α of 0.09 eV Å roughly along [0 1 0], under 0.05 roughly along [3 −1 −3], and next to nothing at right angles to both. The spins keep mostly to one axis, roughly along [3 1 1]. Their component along it makes up 91% of their squared length, with each direction of k weighted by its splitting squared. Rashba's pattern makes up 41% of the spins' squared length, with the same weights.", "Spins at the conduction edge: the band's two branches lie 7.3 meV apart. The edge lies 0.129 Å⁻¹ from the zone-boundary point k = (0, 0.5, −0.5), where time reversal makes them meet, and 14 meV lower than the band there. That is more than the splitting, so the edge has been moved by something else, and no linear coefficient describes it.", "The remaining notes are on the crystal's structure and ground state.", "The crystal's relaxation moved far from the starting structure.", "In r²SCAN, a gap as narrow as this crystal's is often half the real one, or less."]}, "run_times": {"this_property": ["r²SCAN+SOC single point with band energies (62 atoms, 48 k-points, with a search for the band edges over many further k-points): 3.8 min on 16 vCPUs (AMD EPYC)."]}}